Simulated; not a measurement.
{"series": "Capture at the levels of F_N–v_Ga in wurtzite GaN", "what_changes": "the charge", "about": "These values are gathered from the members' own records, and the series may have further members that aren't given here. A pair of members is compared in the methods that have both. The methods disagree on it if two put it in opposite orders, each by more than any stated margin, and it's otherwise too close to tell if one is within that margin. Signs are counted likewise. A percentage is null where the mean size is within the margin. Agreement between methods doesn't show that they're right.", "quantities": [{"quantity": "the level above the valence band, in eV", "methods_and_checks": ["DFT, in supercells of 120 to 224 sites, with the screened hybrid HSE06, r²SCAN with 1/ε∞ of exact exchange (DD-r²SCAN), the middle-range hybrid HISS and plain r²SCAN. Each has its own band edges and its own curves, along the line between the two charges' minima. A small v is a vacancy. HSE06's levels passed their lab check, missing 55 measured ones, mostly in Si, Ge and GaN, by 0.13 eV on average (10% of the gap), while HISS's and r²SCAN's failed it. HSE06's differences within a host missed by 0.14 eV, nearly their own mean size, its only three in oxides were about 0.4 eV too shallow, and no gate oxide or silicon nitride was checked."], "members": [{"member": "(+2/+1)", "note": "Its own record has further notes. It's outside the gap in r²SCAN.", "DD-r²SCAN": 0.8, "r²SCAN": -0.11}, {"member": "(+1/0)", "note": "Its own record has further notes.", "HSE06": 1.11, "DD-r²SCAN": 1.4, "HISS": 1.55, "r²SCAN": 0.66}, {"member": "(0/-1)", "HSE06": 1.53, "DD-r²SCAN": 1.82, "HISS": 1.97, "r²SCAN": 1.06}]}, {"quantity": "the mean of the two charges' relaxation energies, in eV", "methods_and_checks": ["DFT, in supercells of 120 to 224 sites, with the screened hybrid HSE06, r²SCAN with 1/ε∞ of exact exchange (DD-r²SCAN), the middle-range hybrid HISS and plain r²SCAN. Each has its own band edges and its own curves, along the line between the two charges' minima. A small v is a vacancy. These missed their lab check: 20 in HSE06, mostly in GaN, were too large by 0.17 eV on average (53% of their mean), as an offset and not a factor, though changes within a host were good to 28%."], "members": [{"member": "(+2/+1)", "note": "Its own record has further notes. In HSE06, DD-r²SCAN and HISS F_N–v_Ga(+1) changes its electronic state on the way to the conduction band, probably as its remaining hole hops to the carrier's atom.", "DD-r²SCAN": 0.6, "HISS": 0.73, "r²SCAN": 0.35}, {"member": "(+1/0)", "note": "Its own record has further notes.", "DD-r²SCAN": 0.61, "HISS": 0.73, "r²SCAN": 0.37}, {"member": "(0/-1)", "HSE06": 0.6, "HISS": 0.73, "r²SCAN": 0.42}]}, {"quantity": "the classical barrier to capturing an electron, in eV, where the level is in the gap and the curves give one under 2.5", "methods_and_checks": ["DFT, in supercells of 120 to 224 sites, with the screened hybrid HSE06, r²SCAN with 1/ε∞ of exact exchange (DD-r²SCAN), the middle-range hybrid HISS and plain r²SCAN. Each has its own band edges and its own curves, along the line between the two charges' minima. A small v is a vacancy. These missed their lab check: half of 16 in HSE06 were 0.12 to 2.3 eV where the measured activation energy is under 0.09, so a high one doesn't show that the real capture is slow."], "members": [{"member": "(+2/+1)", "note": "Its own record has further notes. HSE06's is 1.7 to over 2.5, by whether the extension is straight or follows the carrier's eigenvalue, whose 1.7 is usually the nearer. HISS's rests on an extended curve. In HSE06 and HISS F_N–v_Ga(+1) changes its electronic state on the way to the conduction band, probably as its remaining hole hops to the carrier's atom."}, {"member": "(+1/0)", "note": "Its own record has further notes. HSE06's is 1.0 to 2.0, by where the extension begins. DD-r²SCAN's, HISS's and r²SCAN's rest on an extended curve. In HSE06 the range of the electron's barrier includes an extension from a point at which two orbitals seem to mix, which tends to be too high."}, {"member": "(0/-1)"}]}, {"quantity": "the classical barrier to capturing a hole, in eV, where the level is in the gap and the curves give one under 2.5", "methods_and_checks": ["DFT, in supercells of 120 to 224 sites, with the screened hybrid HSE06, r²SCAN with 1/ε∞ of exact exchange (DD-r²SCAN), the middle-range hybrid HISS and plain r²SCAN. Each has its own band edges and its own curves, along the line between the two charges' minima. A small v is a vacancy. These missed their lab check: half of 16 in HSE06 were 0.12 to 2.3 eV where the measured activation energy is under 0.09, so a high one doesn't show that the real capture is slow."], "members": [{"member": "(+2/+1)", "note": "Its own record has further notes. DD-r²SCAN's rests on an extended curve.", "HSE06": 0.01, "DD-r²SCAN": 0.01, "HISS": 0.02}, {"member": "(+1/0)", "note": "Its own record has further notes. HISS's rests on an extended curve. In HSE06 the carrier moves to other atoms on the way to the valence band, and the curves follow it.", "r²SCAN": 0.06}, {"member": "(0/-1)", "note": "HSE06's is 0.5 to 0.7, by where the extension begins. DD-r²SCAN's, HISS's and r²SCAN's rest on an extended curve."}]}]}